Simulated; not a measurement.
{"film": "amorphous In–Ga oxide (In:Ga = 1:1)", "defect": "one added Cl", "series": "Added Cl atoms in amorphous In–Ga oxide (In:Ga = 1:1), from site to site", "method": "Plane-wave PAW DFT in our DFT code, at the one k-point (¼, ¼, ¼) and at the film's own fixed lattice. r²SCAN found the structures, with the middle of a smooth cutoff at 330 eV in the searches and then at 540 eV. HSE06, DD-PBE0 and HISS are single points at those structures, at 510 eV. DD-PBE0 has 1/ε∞ = 0.275 of exact exchange, by the film's calculated ε∞, and HISS is a double range-separated hybrid. An even number of electrons was relaxed without spin, and then tested for a lower magnetic state in r²SCAN, but not in the hybrids. \"HSE06, relaxed\" is no single point, but has each structure converged again in HSE06. At each charge DFT relaxed starting structures about the site. Where a first round of those gave a form of the wanted sort, with an even number of electrons, a learned potential proposed more. The lowest form of that sort was taken, which needn't be the lowest in the cell. Where hops were searched, it then settled, step by step, into any lower minimum that it reaches with its charge kept, either over less than 0.2 eV or, if that minimum is no hop away, by a way no higher than its lowest hop. The film wasn't annealed about it. Only the ion Cl⁻ was searched, between the film's atoms or in the place of an O that it pushes out. The first starts lay within about 3.5 Å of the chosen O, and were followed wherever they relaxed to. A formation energy has the Fermi level at the same method's conduction edge, counts Cl from ½Cl₂ at rest, and has Kumagai and Oba's correction for a charge's images. The edges are from a 2×2×2 mesh through Γ. Electrons that spread over more than a quarter of the atoms are the band's, and give no value. Atoms' charges and spins, lengths and harmonic wavenumbers are r²SCAN's, the last with all but the defect's own atoms held. A free energy adds the ideal gases, those atoms' modes and an O₂'s spin states, less the chosen O's three modes for each O of the film that those atoms include or replace, and no other change in the film's vibrations or edges. To see whether the glass itself had relaxed, each of r²SCAN's forms was undone and relaxed, which can miss a gain. A form one hop away wasn't, and may include one. It's the end of a hop that was recorded, and others may end lower. In, Ga and Zn count as bonded to O, F or N within 2.65, 2.35 and 2.5 Å, and to Cl within 0.35 more. Two anions are bonded within 2.1 Å, or 2.3 with Cl. A metal's count of O leaves out an added O₂. Its bond to O is broken or made if it passes that length by 0.15 Å on both sides. Coordinates are in Å from the middle of the defect's anions, or from the O that has most of a lone hole, as are a form's distances to the chosen site and to other forms. The film's change leaves out any atom that is added or taken out, with its bonds.", "film's_making": "The film is modelled by 8 cubic, periodic and stoichiometric cells of 180 atoms, with no surface and no hydrogen of their own. A learned potential cooled each from a melt, at 10 K/ps from 1,900 to 700 K, at no pressure. r²SCAN relaxed the cells to zero pressure, though a cube keeps a shear stress of about 1 GPa, and aged them: it put a vacancy (neutral, and +2) or a proton at each O, or a hydride beside each metal atom, relaxed, undid that and relaxed again, and kept any form that was over 0.04 eV lower with no O–O or metal–metal bond. A wider search can still find lower ones. A sputtered or ALD film isn't made so, and its structure may differ.", "known_errors": "At 30 sites of ten such defects in three compositions, r²SCAN's search was repeated with up to twice the starts and other random shakes. Of their 55 forms, 51 kept their energy within 0.05 eV. The other four differed by 0.3 to 0.5 eV (20 to 35% of r²SCAN's mean gap), two each way, so a search can miss a lower form. In cells four times as large, relaxed again in r²SCAN at the lower cutoff and with no new search, 55 formation energies moved by 0.13 eV, and 39 levels by 0.12 (root mean squares; both about 9% of that gap). Those of charged added O, of two holes and of two trapped electrons moved by up to 0.5. At the same structures, 16 r²SCAN levels differed in VASP by 0.04 eV, and 47 formation energies by 0.08 (root mean squares; 3 and 6% of that gap).", "lab_check": "No energy or level of this defect in an amorphous film was compared with a measurement, so those and their trends with composition are unchecked. In crystals, the enthalpies of making ZnCl₂, GaCl₃ and InCl₃ from their metals' oxides and Cl₂, with O₂ given off, were compared with measured ones, at 298 K and with r²SCAN's harmonic modes. HSE06's were 0.06 eV off for each Cl (a root mean square; 25% of these small enthalpies), within our bar of 0.2 eV, r²SCAN's 28%, DD-PBE0's 24% and HISS's 9%. HSE06's changes between metals were off by 12% of the measured changes, within our bar of 50%. None has dispersion, which would lower these open crystals, so errors may cancel there. HSE06's gap of amorphous InGaZnO₄ is 21% under measured ones, and DD-PBE0's and HISS's are 8 to 9% over.", "cell": {"atoms": "In36 Ga36 O108", "side_Å": 13.26, "film's_density_g/cm³": 6.02}, "site": "cell 7, site 116, an O that was chosen at random, apart from its cell's others", "cell's_gap_eV": {"r²SCAN": 1.74, "HSE06": 2.77, "DD-PBE0": 3.71, "HISS": 3.72, "HSE06, relaxed": 2.83}, "calculated_static_permittivity_in_the_correction": 12.9, "charges": [{"charge": "−1", "starting_structures": "45", "it_is": "a chloride ion", "its_anions": [{"atom": "Cl", "its_metals_(and_how_many_O_each_has)": "In at 2.43 Å (5 O), In at 2.95 Å (5 O)", "Bader_charge_e": -0.68}], "from_the_chosen_site_Å": 6.46, "film's_change": {"furthest_move": "O by 2.39 Å", "move_over_0.5_Å": "5 O, 4 Ga and 1 In", "bonds_broken": "2 In–O and 3 Ga–O", "bonds_made": "2 In–O and 5 Ga–O"}, "atoms_within_3.5_Å_xyz": "Cl 0.00 0.00 0.00; In -1.55 -0.25 1.85; O 0.39 1.68 -2.26; Ga -1.44 1.83 -1.68; O 0.78 -0.27 2.77; O 1.95 -0.66 -2.07; In -0.01 -0.93 -2.80; O -1.78 0.01 -2.41; Ga 2.18 1.22 -1.90; O 2.99 -1.02 0.45; Ga 2.13 -1.34 2.00; O -1.40 -2.45 1.56; O -1.12 3.09 -0.30; O -1.44 1.80 2.45; O -3.31 -0.54 0.73", "its_own_atoms'_wavenumbers_cm⁻¹": [312, 170, 110], "formation_energy_eV": {"r²SCAN": -0.71, "HSE06": -0.64, "DD-PBE0": -1.13, "HISS": -1.38, "HSE06, relaxed": -0.67}, "of_which_the_images'_correction_in_r²SCAN_eV": 0.11, "to_add_for_a_free_energy_eV": {"against": "1 bar of Cl₂"}}], "notes": ["At charge −1, this is the form into which it settled while its hops were searched, 0.17 eV under the first search's lowest in r²SCAN."], "note_on_the_runs": "A run of rough relaxations has up to four, with the time of all and the steps of the longest.", "run_times": ["rough r²SCAN relaxations of a search, in our DFT code, 15 runs (180 to 181 atoms): 73 to 2,447 s each on 4 vCPUs (AMD EPYC, Intel Xeon).", "relaxations with a learned potential, and not DFT (181 atoms): 7 s on one shared H100.", "r²SCAN relaxation and single point, in our DFT code, 3 runs (180 to 181 atoms): 216 to 510 s each on 8 vCPUs (AMD EPYC, Intel Xeon).", "single points in HSE06, DD-PBE0, HISS, with the search for lower states, in our DFT code, 2 runs (181 atoms): 43 to 96 s each on one H100.", "HSE06 relaxation and single point, in our DFT code, 2 runs (181 atoms): 28 to 43 s each on one H100.", "r²SCAN force constants by finite differences, in our DFT code, 3 runs (180 to 181 atoms): 280 to 448 s each on 8 vCPUs (AMD EPYC, Intel Xeon).", "the molecule Cl₂ in each method, with its modes, in our DFT code (2 atoms): 314 s on 8 vCPUs (Intel Xeon).", "rough r²SCAN relaxations of a search, in our DFT code (180 atoms): 55 s on 8 vCPUs (AMD EPYC).", "r²SCAN relaxation and single point, in our DFT code (180 atoms): 15 s on one H200.", "single points in HSE06, DD-PBE0, HISS, with the search for lower states, in our DFT code (180 atoms): 53 s on one H200.", "HSE06 relaxation and single point, in our DFT code (180 atoms): 26 s on one H200.", "single points in r²SCAN, HSE06, DD-PBE0, HISS, with the search for lower states, in our DFT code (180 atoms): 165 s on one H100.", "single points in HSE06, with the search for lower states, in our DFT code (180 atoms): 39 s on one H200."]}